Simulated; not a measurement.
{"formula": "TlNiPtO4", "space_group": "Imma", "property": "band gap", "method": {"name": "HSE06, without phonons or spin–orbit coupling", "program": "dft", "known_error": "In our tests HSE06 left no gap in two magnets that are measured to have one of about 1 eV or more."}, "notes": ["The calculation keeps the crystal's symmetry, so it could miss a gap that needs orbitals or charges to order, or atoms to pair.", "The remaining notes are on the crystal's structure and ground state.", "r²SCAN+U can choose the wrong magnetic order, or give one to a crystal that really has none."], "caution": "Some of these results are doubtful; see the notes after them.", "values": {"band_gap_eV": 0.0, "sizes_of_the_largest_moments_within_atomic_spheres_μB": {"Ni": 1.7, "Tl": 0.1}}, "structure": {"cell": {"a": 6.323, "b": 6.387, "c": 8.973}, "sites": [["Tl", "4e", 0, 0.25, 0.6184], ["Ni", "4a", 0, 0, 0], ["Pt", "4c", 0.25, 0.25, 0.25], ["O", "8h", 0, 0.049, 0.2333], ["O", "8i", 0.2101, 0.25, 0.0247]], "relaxed_in": "r²SCAN+U (U = 2.4 eV on Ni)", "starting_structure": "a calculated one from the Alexandria database"}, "ground_state": {"method": "r²SCAN+U", "program": "dft", "energy_above_hull_meV_per_atom": 126, "band_gap_eV": 0.0, "band_gap_with_spin_orbit_eV": 0.0, "magnetic_order": "ferromagnetic"}, "notes_on_the_results": {"notes": ["It isn't counted as a half-metal in HSE06: the minority spin has a gap of 1.35 eV, but the Fermi level lies at or beyond its lower edge.", "HSE06's run for the gap ends with other moments than the ground state's: the net moment per formula unit goes from 1.44 to 1.10 μB.", "The remaining notes are on the crystal's structure and ground state.", "The crystal comes out as a metal with its U, which suits insulators: a U favours moments, and an order of charges or orbitals that would open a gap can be missed."]}, "run_times": {"this_property": ["HSE06 single point with band energies, 2 runs (14 atoms, 75 k-points, bands at 9 k-points, spin-polarised): 61 to 98 s each on 16 vCPUs (Intel Xeon).", "PBEsol+U single point, 2 runs (14 atoms, 16 k-points, spin-polarised): 9 to 15 s each on 4 vCPUs (Intel Xeon).", "PBEsol+U search for the lowest filling of the orbitals (14 atoms, 16 k-points, spin-polarised, light settings): 14 s on 4 vCPUs (Intel Xeon).", "Together these used 45 vCPU-minutes."]}}